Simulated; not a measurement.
{"formula": "La2Pd5Si", "space_group": "I4mm", "property": "relaxed structure and formation energy", "method": {"name": "r²SCAN", "program": "dft", "known_error": "On alloys and other crystals with few anions or none in our tests, it missed measured formation enthalpies by 0.05 eV per atom and volumes by 1.5% on average. Its competing phases and elements may have used any of our builds. Put on one zero, their energies agreed within 0.13 meV per atom in nine of ten, but about one magnetic run in fifty ended in another state."}, "notes": ["The hull is built from a list of measured and predicted phases of these elements, in the same method. Most of those were relaxed by a learned potential and then loosely by DFT, which in a few left the potential's cell as it was.", "In our tests the cohesive energies of 22 transition metals missed by 0.4 eV per atom on average, and a compound carries its elements' errors in proportion.", "The states at the Fermi level are averaged over about 0.1 eV.", "A label such as Pd1 counts that element's sites, in the structure's order.", "The formation energy is relative to double hcp La, fcc Pd (ferromagnetic in r²SCAN, unlike the real metal; the moments lower that metal by about 10 meV per Pd atom) and diamond Si.", "Our list of phases has no other structure of this formula, so none was compared."], "values": {"formation_energy_eV_per_atom": -0.831, "energy_above_hull_meV_per_atom": 78, "cohesive_energy_eV_per_atom": 4.96, "band_gap_eV": 0.0, "states_at_fermi_level_per_eV_per_atom": 0.11, "unenhanced_sommerfeld_coefficient_mJ_per_K2_per_mol_of_atoms": 0.26, "density_g_per_cm3": 8.38, "volume_Å3_per_atom": 20.76, "magnetic_order": "none", "dimensions_of_bonding": 3, "is_polar": true, "nearest_neighbours_Å": {"Pd–Si": 2.36, "La–Pd": 3.07}, "neighbours": {"La": "10 Pd (2 at 3.07, 4 at 3.09 and 4 at 3.13 Å)", "Pd1": "1 Si at 2.41 Å, 4 Pd at 2.78 Å and 4 La at 3.07 Å", "Pd2": "1 Si at 2.36 Å, 3 Pd at 2.78 Å and 4 La (2 at 3.09 and 2 at 3.13 Å)", "Si": "5 Pd (4 at 2.36 and 1 at 2.41 Å) [square pyramid]"}, "shortest_distances_of_other_pairs_Å": {"La–Si": 3.72}, "lowest_mixture_of_other_formulas": [{"formula": "La4Pd12Si", "space_group": "Im-3m", "share_of_atoms": 0.58, "formation_energy_eV_per_atom": -0.882, "structure_is_by_analogy": true}, {"formula": "LaPd2Si", "space_group": "Cmcm", "share_of_atoms": 0.318, "formation_energy_eV_per_atom": -0.954, "structure_is_from": "OQMD"}, {"formula": "La3Pd5Si", "space_group": "Imma", "share_of_atoms": 0.102, "formation_energy_eV_per_atom": -0.915, "structure_is_from": "the Materials Project"}], "energy_above_that_mixture_meV_per_atom": 78}, "structure": {"cell": {"a": 6.108, "c": 8.905}, "sites": [["La", "4b", 0, 0.5, 0], ["Pd", "2a", 0, 0, 0.0325], ["Pd", "8c", 0.2273, 0.2273, 0.2528], ["Si", "2a", 0, 0, 0.7622]], "relaxed_in": "r²SCAN", "before_relaxation": {"source": "a calculated one from the Alexandria database", "space_group": "I4mm", "cell": {"a": 6.149, "c": 8.733}, "sites": [["La", "4b", 0, 0.5, 0], ["Pd", "2a", 0, 0, 0.0082], ["Pd", "8c", 0.2272, 0.2272, 0.252], ["Si", "2a", 0, 0, 0.7203]]}}, "notes_on_the_results": {"notes": ["DFT reaches this structure both by itself and after a learned potential has taken the relaxation's first steps. No distortion of lower symmetry was looked for, except any that an order of spins or orbitals brings, so the crystal may be unstable against one.", "No lower state came from starting with parallel spins.", "It has no gap, as the valence and conduction bands overlap, by at least 0.41 eV."]}, "run_times": {"relaxation_and_ground_state": ["The learned potential PET-MAD, first guess at the structure, which DFT may not use (8 atoms): 16 s on 4 vCPUs (AMD EPYC).", "r²SCAN single point, 6 runs (8 atoms): from 12 s (75 k-points, spin-polarised) to 32 s (8×8×8 k-mesh) on 4 vCPUs (Intel Xeon), summing to 1.9 min.", "r²SCAN relaxation, 2 runs (8 atoms): 25 s (5×5×5 k-mesh, 7 steps) and 26 s (6×6×6 k-mesh, 5 steps) on 4 vCPUs (Intel Xeon).", "r²SCAN single point with band energies, 2 runs (8 atoms, 7×7×7 k-mesh): 9 s (bands at 145 k-points) and 39 s (bands at 426 k-points) on 16 vCPUs.", "r²SCAN single point with band energies, 2 runs (8 atoms, 7×7×7 k-mesh): 12 s (bands at 35 k-points) and 26 s (bands at 26 k-points) on 4 vCPUs.", "Together these used 28 vCPU-minutes."]}}